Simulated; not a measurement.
{"formula": "PtGeTe", "space_group": "Pca2_1", "property": "orbital make-up of the electronic states", "method": {"name": "r²SCAN, with Löwdin's projections of the states", "program": "our DFT code", "known_error": "In our tests on 61 crystals, our DFT code and VASP agreed within 0.05 eV on a centre and 1 point on a share nine times in ten, but another choice of orbitals often changes a share by 10 to 60% of itself, and typically moves a centre by 0.1 eV, or by 0.3 for an early metal's d and 0.7 for a metal's p."}, "notes": ["Our DFT code projects the states on free atoms' orbitals, made orthogonal by Löwdin's method, and our own script averages over energy, so counts and shares are approximate.", "A shell's centre is the mean energy of the middle 80% of its filled states, over all its element's atoms, and its marks are the means around their 10% and 90% points. Its count includes its share of the bonds, so a formally empty shell has one too.", "Energies are from the valence-band top, and states are counted down to −12 eV, or −17 for Ge 4s, Ge 4p, Te 5s and Te 5p. A shell may have gaps between its marks, so its centre is a mean and needn't be a level. Weight in a distant band can pull a mark far out, and the centre too.", "The shares of the highest filled and the lowest empty state are means over any states that are degenerate with them. Those within 0.3 eV can differ, since a flatter band nearby can outweigh that state.", "The rest of the states lies in shells that aren't named, such as most elements' outer s, or in no orbital, as between the atoms. Most metals' empty p shells aren't projected on, so their neighbours' counts and shares take in part of that weight.", "These states are calculated without spin–orbit coupling, which would split Pt 5d and Te 5p."], "caution": "The crystal's structure or ground state is in some doubt; see the notes after the results.", "structure": {"cell": {"a": 6.292, "b": 6.343, "c": 6.278}, "sites": [["Pt", "4a", 0.0151, 0.2299, 0], ["Ge", "4a", 0.1254, 0.1173, 0.3688], ["Te", "4a", 0.1194, 0.6372, 0.1133]], "relaxed_in": "r²SCAN", "starting_structure": "a calculated one from the Alexandria database"}, "values": {"filled_shells": {"Pt 5d": {"electrons_per_atom": 8.9, "centre_eV": -3.83, "lower_mark_eV": -5.8, "upper_mark_eV": -2.3}, "Ge 4s": {"electrons_per_atom": 1.6, "centre_eV": -8.35, "lower_mark_eV": -10.8, "upper_mark_eV": -3.2}, "Ge 4p": {"electrons_per_atom": 2.6, "centre_eV": -3.41, "lower_mark_eV": -8.0, "upper_mark_eV": -0.8}, "Te 5s": {"electrons_per_atom": 1.8, "centre_eV": -11.75, "lower_mark_eV": -13.2, "upper_mark_eV": -5.8}, "Te 5p": {"electrons_per_atom": 4.1, "centre_eV": -3.55, "lower_mark_eV": -6.9, "upper_mark_eV": -0.8}}, "shares_within_0.3_eV_of_the_valence_band_top_percent": {"Te 5p": 54, "Ge 4p": 28, "Pt 5d": 9, "Ge 4s": 2, "Te 5s": 1, "the rest": 6}, "shares_within_0.3_eV_of_the_conduction_band_bottom_percent": {"Pt 5d": 37, "Te 5p": 29, "Ge 4s": 16, "Ge 4p": 9, "Te 5s": 4, "the rest": 5}, "shares_of_the_highest_filled_state_percent": {"Te 5p": 55, "Ge 4p": 30, "Pt 5d": 7, "Ge 4s": 1, "the rest": 6}, "shares_of_the_lowest_empty_state_percent": {"Pt 5d": 40, "Te 5p": 32, "Ge 4s": 16, "Ge 4p": 4, "Te 5s": 3, "the rest": 5}}, "ground_state": {"method": "r²SCAN", "program": "our DFT code", "energy_above_hull_meV_per_atom": 14, "magnetic_order": "none"}, "notes_on_the_results": {"notes": ["The remaining notes are on the crystal's structure and ground state.", "The crystal lies 14 meV per atom above another structure of this formula, one built by analogy with a form of PtSiTe, in space group Pbca.", "Without spin–orbit coupling, a narrow gap in r²SCAN of a compound of Sb, Te, Hg or Tl can be too wide as well as too narrow."]}, "run_times": {"this_property": ["Our DFT code, r²SCAN single point with density of states (12 atoms, 5×5×5 k-mesh, 9×9×9 k-mesh for the density of states): 42 s on 16 vCPUs (AMD EPYC)."]}}